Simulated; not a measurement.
{"material": "amorphous SiO₂/largely crystalline HfO₂ with an oxide layer of 50% Ba and 50% Rb", "family": "dipole layers between amorphous silica and largely crystalline hafnia", "design": {"dopant": "Ba", "codopant": "Rb", "share": 50}, "added_cations_1e14_per_cm2": {"Ba": 3.63, "Rb": 3.63}, "method": "Learned potentials made this structure. NEP89 quenched the two films, and PET-MAD relaxed them, and then, with every mass set to 25 u, melted the middle of the stack at 5000 K, held it at 3200 K for 4.5 ps, cooled it to 1400 K in 9 ps and then to 100 K, and relaxed it. r²SCAN at 500 eV (PAW, Γ point, dipole correction) then relaxed it for up to 12 steps, towards 0.12 eV/Å. Atoms tagged 0 stayed where the potentials put them, and those tagged 2 moved as one body. The undoped stacks' and crystalline oxides' values were calculated beforehand in the DFT code, with the same PAW files. A threshold shift is the vacuum step of a blank, which is the same stack with a layer of HfO₂, less this stack's.", "check_against_measurements": "This method missed its check: for six elements, differences between mean shifts were 0.32 V off, where 0.25 was allowed and predicting no change gives 0.44. That supports a large change's direction, and not its size. The other quantities are unchecked. No measured shift was compared for Ba. No measured shift was compared for Rb.", "limits": "There is no silicon channel, gate metal or fixed charge, and the layer was put at the interface by hand. The potentials have no explicit long-range electrostatics. PET-MAD's energies favour large dipoles more than r²SCAN's do, so it probably exaggerates differences between layers. The slab's free faces can set its gap. The melt's height is fixed by an assumed volume for each oxide, which the added thickness mostly repeats.", "note": "This is one small glass. Its step scatters from glass to glass by 0.6 to 1.2 V, depending on the layer, so only the mean of many is a prediction. A state's shares are as the DFT code divides it among the atoms, and another division would give other shares.", "zero_of_the_shifts": "The blank only adds HfO₂ to HfO₂, which should shift nothing, yet its vacuum step lies 0.26 ± 0.05 V from that of the stack with no layer, for an unknown cause. So the zero of these shifts is unsure by about that much, and those from the blank were mostly more negative than the measured ones.", "threshold_shift_of_all_cells_V": {"mean": -1.64, "standard_error": 0.106, "cells": 126, "mean_from_the_stack_with_no_layer": -1.378}, "r2SCAN": {"vacuum_step_hafnia_less_silica_eV": 0.964, "slab_gap_eV": 2.959, "highest_filled_state_shares": {"O": 0.91, "Si": 0.0, "Hf": 0.06, "Rb": 0.03, "Ba": 0.0}, "lowest_empty_state_shares": {"O": 0.68, "Si": 0.22, "Hf": 0.0, "Rb": 0.04, "Ba": 0.06}, "threshold_shift_V": -2.548, "largest_force_left_eV_per_angstrom": 0.066, "dopants": {"Ba": {"effective_coordination_number": 3.57, "oxygen_bond_angstrom": 2.552, "share_of_its_oxygens_on_Si": 0.45, "share_of_its_oxygens_on_Hf": 0.45}, "Rb": {"effective_coordination_number": 4.43, "oxygen_bond_angstrom": 2.837, "share_of_its_oxygens_on_Si": 0.25, "share_of_its_oxygens_on_Hf": 0.69}}, "Si_O_Si_bridges": 47, "oxygens_on_one_Si": 3, "O_O_bonds": 0}, "structure_from_the_learned_potentials": {"cell_angstrom": [10.5, 10.5, 30.0], "elements": "O O Si O O O O Si O O O Si O O O Si O Si Si O O O O O O O Si O Si Si O O O Si O O Si O Si O Si O O O O Si O O Si O Si O O O O Si O O Si O O Si Si O O Si Si O Si Si O O O Hf O Hf O Hf Hf Hf Hf Hf O O O O O Hf O O O O O O O Hf O Hf O Hf O Hf O O Hf O Hf O Hf O O O Hf O O O O Hf O O O O O Hf O Hf Hf O O O Hf O Hf O O O O Hf O Hf O O O O Rb O Ba Ba Rb Rb O Ba O O Ba O O Rb", "tags": "01110110011110011111010011011001010100000110011000001100011110110000110111122212122222121112121122212221112212111122212212121121121111112222212111111111111111", "positions_angstrom": [[8.967, 6.445, 8.441], [1.381, 0.658, 14.659], [1.293, 3.209, 12.156], [4.896, 6.864, 9.952], [9.405, 0.626, 8.327], [8.76, 6.117, 12.652], [9.2, 4.769, 10.506], [9.169, 3.607, 6.572], [5.308, 5.463, 5.614], [5.08, 3.437, 13.108], [8.447, 8.706, 12.572], [7.766, 7.335, 12.078], [4.005, 7.988, 11.912], [7.286, 8.563, 8.205], [1.901, 3.538, 7.854], [1.455, 0.317, 13.15], [7.161, 0.283, 9.65], [2.053, 4.338, 9.237], [8.768, 0.024, 9.681], [2.949, 9.608, 10.093], [4.008, 9.13, 7.694], [3.626, 4.69, 9.396], [6.119, 5.39, 8.046], [0.86, 5.498, 9.115], [5.22, 10.324, 11.458], [6.05, 2.323, 10.912], [3.455, 10.267, 8.69], [7.722, 3.647, 12.498], [3.802, 9.517, 11.49], [6.698, 5.622, 6.494], [3.082, 10.198, 5.532], [9.146, 0.502, 11.175], [2.336, 0.606, 7.866], [9.216, 10.182, 12.607], [7.866, 4.524, 6.147], [1.173, 1.622, 12.19], [9.377, 0.523, 6.7], [7.292, 7.122, 6.138], [1.704, 3.716, 6.252], [3.676, 7.601, 5.398], [1.979, 0.696, 6.271], [0.311, 9.702, 12.672], [6.238, 7.127, 12.571], [3.804, 6.419, 7.578], [4.608, 0.813, 9.212], [3.848, 4.467, 13.502], [5.928, 5.032, 11.198], [8.884, 2.026, 6.248], [8.414, 7.812, 9.116], [9.402, 3.874, 8.158], [4.685, 5.792, 8.769], [0.396, 0.261, 6.123], [2.878, 10.107, 12.696], [3.973, 5.052, 14.958], [2.661, 4.949, 5.689], [9.754, 5.168, 9.062], [0.123, 4.007, 5.89], [10.37, 3.958, 12.658], [6.156, 3.609, 11.896], [3.825, 5.696, 12.401], [7.724, 7.279, 10.479], [7.172, 8.71, 6.571], [8.967, 4.588, 12.07], [2.391, 3.743, 13.208], [8.358, 9.813, 6.202], [4.127, 9.036, 6.077], [3.829, 6.07, 5.995], [2.122, 2.226, 5.695], [5.013, 6.511, 11.562], [5.796, 0.843, 10.31], [5.762, 9.239, 5.905], [9.397, 8.986, 9.6], [9.056, 4.568, 18.877], [7.338, 3.347, 18.803], [3.729, 7.66, 17.047], [3.906, 9.392, 23.067], [0.404, 5.511, 24.547], [2.153, 1.556, 24.17], [3.966, 8.192, 18.876], [7.401, 4.148, 23.077], [5.678, 5.81, 20.433], [2.154, 6.808, 24.175], [9.144, 5.558, 22.595], [7.406, 7.956, 24.602], [9.142, 0.307, 22.584], [0.404, 7.954, 24.597], [3.934, 9.574, 20.929], [0.403, 4.145, 23.072], [5.911, 1.902, 19.286], [2.15, 9.334, 19.027], [3.937, 1.667, 21.019], [5.656, 8.278, 22.786], [7.388, 6.99, 20.725], [2.152, 5.557, 22.591], [0.359, 6.9, 20.932], [0.407, 8.205, 19.447], [7.401, 2.703, 24.599], [7.403, 9.394, 23.067], [9.15, 3.032, 22.783], [9.037, 5.84, 20.493], [9.153, 8.278, 22.783], [0.402, 9.393, 23.068], [7.398, 0.261, 24.541], [0.33, 4.374, 20.888], [7.424, 8.395, 18.858], [0.451, 9.644, 20.982], [9.149, 1.557, 24.169], [5.652, 3.031, 22.785], [2.346, 0.405, 20.381], [5.655, 5.56, 22.593], [7.342, 4.404, 20.869], [7.44, 9.986, 20.758], [0.146, 3.249, 19.081], [7.415, 3.074, 16.895], [3.905, 0.258, 24.54], [2.155, 3.028, 22.78], [0.404, 2.701, 24.592], [9.347, 0.41, 20.41], [5.651, 0.308, 22.581], [3.904, 7.952, 24.597], [3.086, 1.396, 18.713], [2.154, 8.278, 22.783], [5.495, 4.412, 18.876], [5.655, 6.807, 24.18], [9.43, 9.699, 18.855], [4.02, 2.987, 19.498], [5.651, 1.554, 24.17], [7.37, 8.53, 16.982], [3.91, 4.4, 20.998], [0.395, 0.26, 24.54], [5.533, 0.328, 20.48], [0.347, 3.162, 17.142], [2.084, 5.63, 20.438], [9.197, 7.204, 18.9], [5.809, 7.085, 18.836], [8.796, 2.041, 19.404], [7.4, 5.511, 24.557], [9.152, 6.808, 24.179], [3.9, 2.7, 24.599], [3.904, 4.144, 23.074], [2.15, 0.305, 22.587], [2.206, 4.055, 19.066], [3.903, 5.51, 24.549], [3.803, 6.817, 20.386], [1.211, 0.491, 17.125], [1.506, 7.117, 14.521], [3.78, 7.993, 14.69], [1.189, 7.103, 12.253], [6.24, 5.845, 16.455], [6.021, 0.562, 16.604], [8.755, 0.492, 13.867], [1.94, 5.42, 16.56], [1.667, 6.748, 18.755], [0.647, 1.528, 20.086], [9.275, 2.592, 15.248], [1.622, 3.611, 10.623], [5.517, 9.609, 18.871], [9.608, 8.575, 15.558]]}, "structure_after_r2SCAN": {"cell_angstrom": [10.5, 10.5, 30.0], "elements": "O O Si O O O O Si O O O Si O O O Si O Si Si O O O O O O O Si O Si Si O O O Si O O Si O Si O Si O O O O Si O O Si O Si O O O O Si O O Si O O Si Si O O Si Si O Si Si O O O Hf O Hf O Hf Hf Hf Hf Hf O O O O O Hf O O O O O O O Hf O Hf O Hf O Hf O O Hf O Hf O Hf O O O Hf O O O O Hf O O O O O Hf O Hf Hf O O O Hf O Hf O O O O Hf O Hf O O O O Rb O Ba Ba Rb Rb O Ba O O Ba O O Rb", "tags": "01110110011110011111010011011001010100000110011000001100011110110000110111122212122222121112121122212221112212111122212212121121121111112222212111111111111111", "positions_angstrom": [[8.967, 6.445, 8.441], [1.407, 0.616, 14.695], [1.339, 3.202, 12.166], [4.91, 6.868, 9.943], [9.405, 0.626, 8.327], [8.809, 6.1, 12.659], [9.221, 4.762, 10.505], [9.169, 3.607, 6.572], [5.308, 5.463, 5.614], [5.089, 3.348, 12.966], [8.487, 8.703, 12.602], [7.827, 7.331, 12.1], [4.062, 7.976, 11.922], [7.286, 8.563, 8.205], [1.901, 3.538, 7.854], [1.51, 0.287, 13.176], [7.189, 0.24, 9.659], [2.048, 4.34, 9.245], [8.801, 0.004, 9.697], [2.98, 9.603, 10.1], [4.008, 9.13, 7.694], [3.622, 4.698, 9.39], [6.119, 5.39, 8.046], [0.86, 5.498, 9.115], [5.244, 10.327, 11.448], [6.114, 2.328, 10.8], [3.455, 10.267, 8.69], [7.747, 3.636, 12.431], [3.832, 9.504, 11.507], [6.698, 5.622, 6.494], [3.082, 10.198, 5.532], [9.2, 0.451, 11.192], [2.336, 0.606, 7.866], [9.285, 10.162, 12.654], [7.866, 4.524, 6.147], [1.23, 1.616, 12.24], [9.377, 0.523, 6.7], [7.292, 7.122, 6.138], [1.704, 3.716, 6.252], [3.676, 7.601, 5.398], [1.979, 0.696, 6.271], [0.382, 9.666, 12.691], [6.293, 7.101, 12.57], [3.804, 6.419, 7.578], [4.608, 0.813, 9.212], [3.945, 4.404, 13.479], [5.95, 5.03, 11.143], [8.884, 2.026, 6.248], [8.414, 7.812, 9.116], [9.402, 3.874, 8.158], [4.685, 5.792, 8.769], [0.396, 0.261, 6.123], [2.934, 10.11, 12.718], [4.221, 4.911, 14.941], [2.661, 4.949, 5.689], [9.754, 5.168, 9.062], [0.123, 4.007, 5.89], [10.42, 3.955, 12.652], [6.204, 3.593, 11.81], [3.906, 5.683, 12.433], [7.759, 7.292, 10.496], [7.172, 8.71, 6.571], [9.007, 4.571, 12.074], [2.432, 3.769, 13.216], [8.358, 9.813, 6.202], [4.127, 9.036, 6.077], [3.829, 6.07, 5.995], [2.122, 2.226, 5.695], [5.061, 6.508, 11.556], [5.82, 0.826, 10.29], [5.762, 9.239, 5.905], [9.424, 8.973, 9.557], [9.95, 4.288, 19.018], [8.2, 3.078, 18.992], [4.574, 7.536, 17.131], [4.779, 9.091, 23.22], [1.277, 5.21, 24.7], [3.026, 1.255, 24.324], [4.786, 7.913, 19.036], [8.274, 3.847, 23.23], [6.53, 5.525, 20.599], [3.027, 6.507, 24.328], [10.017, 5.258, 22.749], [8.279, 7.655, 24.755], [10.015, 0.007, 22.737], [1.277, 7.653, 24.751], [4.788, 9.282, 21.063], [1.276, 3.844, 23.226], [6.789, 1.628, 19.476], [3.004, 9.114, 19.145], [4.798, 1.376, 21.169], [6.53, 7.977, 22.94], [8.249, 6.694, 20.847], [3.026, 5.256, 22.745], [1.245, 6.605, 21.059], [1.282, 7.951, 19.596], [8.274, 2.402, 24.753], [8.276, 9.093, 23.221], [10.023, 2.731, 22.937], [9.924, 5.553, 20.646], [10.026, 7.977, 22.936], [1.275, 9.092, 23.222], [8.271, -0.04, 24.695], [1.197, 4.077, 21.035], [8.244, 8.088, 19.053], [1.315, 9.347, 21.13], [10.022, 1.256, 24.323], [6.525, 2.73, 22.939], [3.207, 0.131, 20.542], [6.528, 5.259, 22.747], [8.217, 4.111, 21.008], [8.313, 9.672, 20.868], [1.01, 2.929, 19.263], [8.188, 2.843, 17.07], [4.778, -0.043, 24.694], [3.028, 2.728, 22.934], [1.277, 2.4, 24.746], [10.214, 0.114, 20.551], [6.524, 0.008, 22.735], [4.777, 7.652, 24.751], [3.946, 1.154, 18.862], [3.027, 7.978, 22.936], [6.358, 4.14, 19.033], [6.528, 6.506, 24.333], [10.354, 9.458, 18.962], [4.898, 2.71, 19.66], [6.524, 1.253, 24.324], [8.197, 8.223, 17.172], [4.773, 4.114, 21.147], [1.268, -0.04, 24.693], [6.395, 0.036, 20.64], [1.192, 2.828, 17.306], [2.965, 5.353, 20.607], [10.076, 6.942, 19.066], [6.623, 6.8, 18.984], [9.658, 1.758, 19.566], [8.273, 5.21, 24.711], [10.025, 6.508, 24.332], [4.773, 2.4, 24.753], [4.777, 3.844, 23.227], [3.024, 0.005, 22.741], [3.057, 3.811, 19.201], [4.776, 5.21, 24.702], [4.674, 6.543, 20.573], [2.366, 0.247, 17.083], [1.872, 7.066, 14.735], [4.259, 7.708, 14.791], [1.335, 7.012, 12.552], [6.825, 5.596, 16.601], [6.849, 0.245, 16.763], [8.888, 0.506, 13.908], [2.444, 5.184, 16.827], [2.64, 6.546, 18.928], [1.506, 1.242, 20.284], [9.987, 2.401, 15.449], [1.654, 3.581, 10.622], [6.355, 9.326, 19.03], [10.309, 8.743, 15.82]]}, "run_times": ["melt and quench of 2 cells with the learned potential PET-MAD, 64 runs (158 atoms): 2,030 to 7,822 s each on 4 vCPUs (AMD EPYC, Intel Xeon).", "r²SCAN relaxation, 126 runs (158 atoms): 132 to 1,208 s each on 16 vCPUs (AMD EPYC, Intel Xeon).", "HSE06 single point, 4 runs (158 atoms): 403 to 913 s each on 16 vCPUs (AMD EPYC, Intel Xeon)."]}